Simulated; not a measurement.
{"formula": "Mn2PdS4", "space_group": "Fd-3m", "property": "electric field gradients and quadrupole couplings", "method": {"name": "r²SCAN", "program": "dft", "known_error": "In our tests on 74 crystals, none a known magnet or with a U, 83 quadrupole couplings lay typically 10% from the measured ones, but small ones can be far off, and in four salts with nearly degenerate d orbitals Fe's Mössbauer splittings were mostly 1.6 to 3 times too large."}, "notes": ["The gradients are for atoms at rest. Vzz is the tensor's principal value of largest size. A coupling is the size of eQVzz/h, for the isotope's tabulated quadrupole moment Q (Stone, IAEA, INDC(NDS)-0833, 2021).", "The gradients are those of the magnetic state, whose order, uneven filling of the orbitals or slight distortion can give a site a gradient or an asymmetry that the structure's symmetry forbids. Where it makes a site's atoms differ, the largest is given. An NQR line leaves out the hyperfine field of that order, which would split it.", "The remaining notes are on the crystal's structure and ground state.", "Without a U, r²SCAN can turn an insulating sulfide or selenide with moments into a metal, as r²SCAN did GaV₄S₈ in our tests, though most such metals had no gap in HSE06 either.", "r²SCAN can give a metal moments that are too large, or that the real one lacks, and can choose the wrong order."], "caution": "Some of these results are doubtful; see the notes after them.", "values": {"sites": {"Mn": {"Vzz_1e21_V_per_m2": -1.13, "asymmetry": 0.0, "Vzz_axis": "along ⟨111⟩", "isotope": "55Mn", "quadrupole_coupling_size_MHz": 8.98, "highest_NQR_line_MHz": 2.69}, "Pd": {"Vzz_1e21_V_per_m2": 0.0}, "S": {"Vzz_1e21_V_per_m2": 1.71, "asymmetry": 0.0, "isotope": "33S", "quadrupole_coupling_size_MHz": 2.87, "highest_NQR_line_MHz": 1.43}}}, "structure": {"origin_choice": 2, "cell": {"a": 9.98}, "sites": [["Mn", "16c", 0, 0, 0], ["Pd", "8b", 0.375, 0.375, 0.375], ["S", "32e", 0.2397, 0.2397, 0.2397]], "relaxed_in": "r²SCAN", "starting_structure": "a calculated one, made by putting other elements into a structure from the Materials Project or the Crystallography Open Database and relaxing it with the learned potential PET-OMat"}, "ground_state": {"method": "r²SCAN", "program": "dft", "energy_above_hull_meV_per_atom": 48, "magnetic_order": "ferrimagnetic"}, "notes_on_the_results": {"notes": ["Among the atoms of Mn, Vzz lies along 4 different directions.", "By Löwdin's projections, Mn's d orbitals hold 5.39 electrons, and dxy + dx²−y² − (dxz + dyz)/2 − dz² is −0.04, with z along the axis of Vzz. These counts move charge from anions to cations, so they compare only between sites with like neighbours, and to about 0.03 electron. A positive imbalance makes Vzz more positive, but uneven p orbitals, which aren't counted, often outweigh it.", "At S, a coarser mesh of k-points may change the gradient by up to a quarter, or by 0.04 × 10²¹ V/m² where it is small."]}, "run_times": {"this_property": ["r²SCAN single point with electric field gradients (14 atoms, 9×9×9 k-mesh, spin-polarised): 24 s on 16 vCPUs (AMD EPYC).", "r²SCAN single point with electric field gradients (14 atoms, 7×7×7 k-mesh, spin-polarised): 39 s on 4 vCPUs (AMD EPYC).", "r²SCAN single point (14 atoms, 7×7×7 k-mesh, spin-polarised): 42 s on 4 vCPUs (AMD EPYC).", "Together these used 12 vCPU-minutes."]}}